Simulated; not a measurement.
{"formula": "Ti5Si3", "space_group": "P6_3/mcm", "property": "optical response and colour of a metal", "method": {"name": "r²SCAN", "program": "dft", "known_error": "In our tests on 21 metals, its reflectance near 633 nm missed the measured one by 4 percentage points in the median, but by 19 to 28 in copper, TiN and AuAl₂, and in an earlier test by 38 in VN."}, "notes": ["The spectrum is that of independent particles, without local fields or spin–orbit coupling. The free electrons' damping isn't calculated, but taken as 0.1 eV. The transitions between bands are smeared by 0.1 eV, and their lifetimes, which would smooth peaks and dips, are left out.", "A reflectance is a flat surface's at normal incidence, and the colour is that of its mirror reflection in daylight. They and ε are means over polarisations. The film is free-standing and has that mean ε, and the sunlight is AM1.5G. The sphere is far smaller than the wavelength, and a value for a range is a mean over photon energy.", "The lowest plasmon is taken as the first energy at which ε₁ rises through zero with an ε₂ under 2, or under 5 if that zero is sharp. The strongest peak of energy loss can lie far higher. Over 8 eV ε₁ often grazes zero, so the plasmon can be many eV wide, and another zero could have counted. Its energy hasn't been tested against measurement."], "values": {"unscreened_plasma_energy_of_free_electrons_eV": 2.56, "least_unscreened_plasma_energy_over_polarisations_eV": 2.23, "polarisation_of_plasmon_and_onset": "along c", "lowest_plasmon_eV": 18.33, "interband_onset_eV": null, "reflectance_percent": {"450 nm": 49, "550 nm": 56, "633 nm": 57, "650 nm": 57}, "permittivity_at_633_nm": {"ε1": -0.46, "ε2": 25}, "interband_ε2": {"0.5 eV": 43, "0.75 eV": 36, "1 eV": 31, "1.25 eV": 29, "1.5 eV": 32, "2 eV": 24, "3 eV": 11, "5 eV": 8.2}, "plasmonic_quality_−ε1/ε2_at_633_nm": 0.02, "colour_CIELAB": {"L*": 79, "a*": 1, "b*": 6, "C*": 6}, "sunlight_absorbed_by_an_opaque_piece_percent": 45, "daylight_through_a_10_nm_film_percent": 23, "width_of_hyperbolic_range_eV": 0.0, "absorption_of_a_small_sphere_in_water_um2_per_um3": {"400 to 700 nm": 16, "700 to 1350 nm": 4.1}, "mean_interband_ε2_from_800_to_2500_nm": 33}, "structure": {"cell": {"a": 7.446, "c": 5.109}, "sites": [["Ti", "4d", "1/3", "2/3", 0], ["Ti", "6g", 0.2505, 0, 0.25], ["Si", "6g", 0.608, 0, 0.25]], "relaxed_in": "r²SCAN", "starting_structure": "a measured one from the Crystallography Open Database"}, "ground_state": {"method": "r²SCAN", "program": "dft", "energy_above_hull_meV_per_atom": 0, "magnetic_order": "none"}, "notes_on_the_results": {"notes": ["The free electrons' plasma energy is 2.56 eV (2.2 across c and 3.1 along c). The plasmon is given for light polarised along c, where the crystal conducts best. That polarisation's ε₁ first rises through zero at 0.45 eV, but with an ε₂ of 68 that is too damped to count as a plasmon. The lowest zero that is sharp, or has little loss, is the plasmon at 18.33 eV.", "For light polarised along c, the ε₂ of the transitions between bands is already over 1 at 0.3 eV, the lowest energy that is looked at, so no onset is given. A clear window, in which it stays under 1 just above the plasmon, is looked for only where the plasmon lies under 5 eV.", "At 633 nm, by axis, ε is 1.2 + 22i across c and −3.8 + 32i along c. Depending on the polarisation, it reflects 54% across c and 63% along c, a contrast of 9 points.", "The absorption of a small sphere of it in water has no strong, clear peak between 0.5 and 5 eV, but rises to 50 μm² per μm³ by 5 eV. The sphere's plasmon needs ε₁ near −3.5 and a small ε₂.", "From 2.46 eV to 3.39 eV, ε₁ is negative for one polarisation and positive for another, and that is the widest of several such stretches. But to count as hyperbolic it has to be larger in size than ε₂ in both, and no such range is 0.05 eV wide. Within that stretch it comes nearest at 3.11 eV, where ε is 2.0 + 11i across c and −2.0 + 10i along c."]}, "run_times": {"this_property": ["r²SCAN single point with independent-particle optics (16 atoms, 324 k-points, 125 empty bands): 52 min on 4 vCPUs (Intel Xeon)."]}}